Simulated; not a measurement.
{"compound": "Fe(tmeda)(hfac)2", "formula": "C16H18F12FeN2O4", "g_per_mol": 586.2, "ligands_with_charges_guessed_from_their_bond_lengths": {"tmeda": "CN(C)CCN(C)C, bound by 2 N", "hfac": "FC(F)(F)C(=O)C=C([O-])C(F)(F)F, bound by 2 O"}, "crystal": "The start is a measured structure (at 173 K, Dickman, 1998, doi:10.1107/S010827019809934X; COD 2007665). As it's used here, it's in C2/c and is made of molecules, with 2 C16H18F12FeN2O4 in a primitive cell.", "method": "Plane-wave PAW DFT in VASP 6.6.1, at 520 eV, without spin–orbit coupling. rev-vdW-DF2 relaxed the crystal, with its cell and in its starting symmetry unless a mode at Γ proved clearly unstable, and the free molecule. r²SCAN-D4, r²SCAN+rVV10 and, in all but the dearest crystals, PBE0-D4 are single points on those structures. The compound is taken to stay this crystal and to evaporate whole: melting, other crystal forms, the loss of a ligand and decomposition weren't calculated, so a value doesn't show that it can be sublimed. Each molecule is in a cube that keeps it over 9 Å from its images, with a dipole correction. The crystal's k-mesh is 2×2×1 for its energies, in a primitive cell of 8.5×8.5×17.5 Å, and repeats over at least 10.5 Å for its relaxation. PBE0's exact exchange is cut off at 7 Å in both phases. No larger or smaller molecule was tried in the vapour. Every method shares rev-vdW-DF2's harmonic vibrations. The crystal has no thermal expansion or disorder, which overstates the entropy of sublimation and the pressure. The gas is ideal, with one conformer and any mirror image. Above its melting point the real pressure is the liquid's, which is lower. The vibrations come from finite differences, of 0.007 Å in the gas and 0.007 Å in the crystal, in a cell of 318 atoms at one k-point, with Phonopy and no dipole–dipole correction. Imaginary modes count as real, and none as under 8 cm⁻¹. By our own approximation, each group that can turn has a weak further spring, so that its entropy tends to a free rotor's and doesn't grow without limit.", "known_errors": ["In a check against measurements, rev-vdW-DF2 met our marks for enthalpies and temperatures, but missed our mark for changes between like compounds. They're mostly halides, carbonyls, cyclopentadienyls and β-diketonates, with no amide or alkoxide. Some vibrations, single points and gases' shapes were redone after its first scores.", "On 69 measured crystals the enthalpy's mean error was 13% in rev-vdW-DF2, 13% in r²SCAN-D4, 19% in r²SCAN+rVV10 and 11% in PBE0-D4, with biases of +8%, +3%, +17% and +3%. Part of that is the measurements', as two of one compound differ by 13% on average, in the 39 that have several. In rev-vdW-DF2 the change between 92 like pairs was off by 14 kJ/mol (81% of its mean size), with the right sign in 40 of the 53 changes of 10 kJ/mol or more.", "On 29, the kelvins at which a measured pressure is reached were off by 8%, 12%, 8% and 12%, in that order of methods, and the pressures by a mean 1.0, 1.6, 1.0 and 1.7 powers of ten. For the 16 metal-organics, hypothetical packings included, log10 of the calculated pressure over the measured one averaged +1.2, +1.9, +0.1 and +2.4, and 9 M(acac)3's entropies of sublimation were 12 to 20% too high, which r²SCAN+rVV10's high enthalpies offset.", "Hypothetical packings were off by 24% in 25 enthalpies and 15% in 6 temperatures, in rev-vdW-DF2. The worst temperature, ZrBr4's, was off by -44%.", "A second DFT program, our DFT code, repeated 44 early crystals' static energies on the same structures. It differed by a mean 1.5% in r²SCAN+rVV10, but was always lower in rev-vdW-DF2: by 4 to 7% for compounds with carbon, and by up to 18% for halides.", "In small crystals, 680 eV (six tested) or finer grids (five) moved the static energies by 0.6% at most. Another 3 Å on the least vacuum and the mesh's least repeat (eleven) moved them by up to 0.3%, or 2% in SbI3. A larger cell for the vibrations moved six crystals' entropies by up to 1.6%, and their lowest optical modes by up to 7%, but in 39 whose first cell had forces of over 0.04 eV/Å it moved the entropy by up to 6%, and in 17 of those a low mode by 10 to 58%. ", "For a random 30 early molecules of over 35 atoms, a longer search of the gas's shapes, from another seed, gained at most 0.6 kJ/mol (0.3% of the static energy). "], "spin": {"net_unpaired_electrons": "4", "about": "The lowest that was found in r²SCAN, for the molecule in its starting shape. It's held in both phases, with the crystal's molecules parallel.", "others_in_kJ_per_mol_above_it": {"0": 95, "2": 98}}, "sublimation": [{"change": "Fe(tmeda)(hfac)2, crystal → Fe(tmeda)(hfac)2, gas", "static_energy_kJ_per_mol": {"rev-vdW-DF2": 125.3, "r²SCAN-D4": 120.6, "r²SCAN+rVV10": 146.6, "PBE0-D4": 103.2, "range": "43.4 kJ/mol, 35% of their mean size"}, "enthalpy_at_298_K_kJ_per_mol": {"rev-vdW-DF2": 120.0, "r²SCAN-D4": 115.3, "r²SCAN+rVV10": 141.2, "PBE0-D4": 97.9, "range": "43.3 kJ/mol, 37% of their mean size"}, "entropy_at_298_K_and_1_bar_J_per_mol_K": 268, "zero_point_change_kJ_per_mol": -2.9}], "vapour_pressure_over_the_crystal": {"°C": [25, 50, 100, 150], "log10_Pa": {"r²SCAN-D4": [-1.2, 2.8, 4.7], "r²SCAN+rVV10": [-5.7, -3.8, -0.8, 1.5], "PBE0-D4": [1.9, 3.2, 5.3, 6.9]}, "K_at_which_it_is_133_Pa_(1_Torr)": {"rev-vdW-DF2": 372, "r²SCAN-D4": 357, "r²SCAN+rVV10": 439, "PBE0-D4": 303, "range": "136 K, 37% of their mean size"}}, "parts_of_the_first_static_energy_kJ_per_mol": {"parting_the_rigid_molecules_in_rev-vdW-DF2": 130.4, "their_relaxing_in_the_gas_in_rev-vdW-DF2": -5.1, "the_D4_term_of_r²SCAN-D4": 71.6, "the_D4_term_of_PBE0-D4": 109.5}, "in_rev-vdW-DF2": {"mean_bonds_Å": {"measured": {"Fe–O": 2.075, "Fe–N": 2.229}, "relaxed_crystal": {"Fe–O": 2.026, "Fe–N": 2.246}, "gas": {"Fe–O": 2.013, "Fe–N": 2.27}}, "crystal": {"density_g_per_cm3": 1.734, "short_contacts_between_molecules_Å": {"F···H": 2.44, "F···F": 2.72, "F···C": 3.16}, "lowest_optical_modes_at_Γ_cm-1": "14 15 20 22 27 28 29 30 33 36 36 42", "space_group": "C2/c", "hall_symbol": "-C 2yc", "cell_Å_and_degrees": [9.106, 14.417, 17.492, 90.0, 102.08, 90.0], "fractional_sites": "Fe 0.5000 0.8748 0.7500; F 0.4452 0.3420 0.6713; F 0.3691 0.2451 0.5745; F 0.8231 0.8944 0.5579; F 0.6982 0.1790 0.5613; F 0.8370 0.0820 0.6428; F 0.8896 0.1089 0.5278; O 0.6614 0.8747 0.6866; O 0.3915 0.7758 0.6763; N 0.3780 0.9923 0.6797; C 0.5822 0.7428 0.6043; C 0.6813 0.8129 0.6373; C 0.4436 0.7298 0.6257; C 0.3304 0.3230 0.6105; C 0.8425 0.1499 0.5886; C 0.4285 0.0029 0.6051; C 0.2137 0.9773 0.6620; C 0.4173 0.0754 0.7300; H 0.6132 0.6972 0.5608; H 0.3677 0.0606 0.5706; H 0.5496 0.0164 0.6158; H 0.4048 0.9384 0.5710; H 0.1883 0.9131 0.6281; H 0.1554 0.0358 0.6274; H 0.1735 0.9704 0.7166; H 0.3905 0.1396 0.6953; H 0.3463 0.0747 0.7737"}, "gas": {"Fe(tmeda)(hfac)2": {"search": "The learned potential OrbMol-v2 relaxed 16 shaken starts, with any groups turned, and no other isomer tried. DFT relaxed the shape that it has in the crystal's start, and the potential's lowest. They ended within 0.3 kJ/mol.", "ligand_atoms_at_bonding_distance": "Fe has 2 N and 4 O", "dipole_D_in_r²SCAN": 7.82, "symmetry_within_0.3_Å": {"symmetry_number": 2, "is_chiral": true}, "lowest_modes_cm-1": "7 11 15 20 20 22 23 27 40 52 79 82", "structure_Å": "Fe 0.856 0.113 -0.146; F -0.694 1.776 -4.133; F -1.804 3.501 -3.342; F 0.392 3.555 -3.440; F -1.975 2.811 2.616; F -3.157 1.093 1.924; F -3.471 3.075 1.028; F 1.165 -1.714 4.052; F 0.333 -3.695 3.593; F 2.378 -3.188 2.967; F -1.941 -3.330 -1.948; F -3.226 -1.938 -0.835; F -2.719 -3.895 0.028; O 0.487 1.405 -1.644; O -0.534 1.106 0.923; O 1.335 -1.163 1.333; O -0.507 -1.244 -0.745; N 2.573 1.385 0.619; N 2.493 -0.714 -1.483; C -1.513 2.436 -0.808; C -0.499 -2.702 1.152; C -0.556 2.138 -1.779; C -1.434 1.893 0.484; C 0.615 -2.130 1.769; C -0.985 -2.214 -0.071; C -0.683 2.748 -3.178; C -2.522 2.225 1.512; C 1.110 -2.692 3.105; C -2.227 -2.854 -0.701; C 2.464 2.764 0.102; C 2.610 1.437 2.094; C 2.911 -2.053 -1.020; C 2.058 -0.819 -2.891; C 3.784 0.714 0.092; C 3.598 0.264 -1.352; H -2.345 3.086 -1.064; H -1.008 -3.530 1.637; H 3.316 3.377 0.457; H 2.441 2.771 -0.993; H 1.529 3.212 0.467; H 1.678 1.890 2.459; H 3.469 2.044 2.443; H 2.686 0.422 2.498; H 3.726 -2.444 -1.658; H 3.248 -2.018 0.023; H 2.053 -2.737 -1.079; H 1.204 -1.508 -2.951; H 2.880 -1.204 -3.527; H 1.738 0.164 -3.253; H 4.665 1.385 0.162; H 3.985 -0.154 0.739; H 4.546 -0.165 -1.734; H 3.350 1.125 -1.991"}}}, "doubts": ["Some of these results are doubtful; see the notes after them."], "notes_on_the_results": {"doubts": ["Free Fe(tmeda)(hfac)2 has 2 modes under 15 cm⁻¹ in size. Unless it's only a group's turning, such a mode swings too far in the harmonic model, and each may overstate the pressure two to four times."]}, "run_times": ["r²SCAN single point on a molecule, to choose its spin, in VASP, 3 runs (53 atoms): 106 to 442 s each on 16 vCPUs (AMD EPYC, Intel Xeon).", "rev-vdW-DF2 relaxation of a crystal and its cell in VASP (106 atoms): 3,232 s on 16 vCPUs (Intel Xeon).", "rev-vdW-DF2 force constants of a crystal by finite differences in VASP, 28 runs (318 atoms): 5,661 to 15,032 s each on 32 vCPUs (AMD EPYC, Intel Xeon).", "phonons and free energies from the force constants, in Phonopy, 2 runs (106 atoms): 3 to 4 s each on 4 vCPUs (AMD EPYC, Intel Xeon).", "single points on a crystal, up to r²SCAN+rVV10, in VASP (106 atoms): 1,604 s on 16 vCPUs (AMD EPYC).", "single points on a crystal, up to PBE0, in VASP (106 atoms): 8,084 s on 32 vCPUs (AMD EPYC).", "rev-vdW-DF2 single point on a molecule in its crystal's shape, in VASP (53 atoms): 1,110 s on 16 vCPUs (Intel Xeon).", "a search of a molecule's shapes, with the learned potential OrbMol-v2 (53 atoms): 108 s on 8 vCPUs (AMD EPYC).", "rev-vdW-DF2 relaxation of a molecule in VASP, 2 runs (53 atoms): 3,696 to 4,549 s each on 16 vCPUs (AMD EPYC).", "rev-vdW-DF2 force constants of a molecule by finite differences in VASP, 5 runs (53 atoms): 4,413 to 7,028 s each on 16 vCPUs (AMD EPYC, Intel Xeon).", "single points on a molecule, up to r²SCAN+rVV10, in VASP (53 atoms): 1,052 s on 16 vCPUs (AMD EPYC).", "single points on a molecule, up to PBE0, in VASP (53 atoms): 2,056 s on 16 vCPUs (AMD EPYC)."]}